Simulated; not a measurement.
{"property": "core-level binding energies and their shifts (XPS)", "surface": "hydroxylated monoclinic HfO₂(001), with 7.6 bridging OH per nm²", "species": "What this step leaves on the surface.", "step": "First ligand exchange, on hydroxylated monoclinic HfO₂(001), with 7.6 bridging OH per nm²: ZrCp(NMe₂)₃ binds at O–H and loses NMe₂ as HNMe₂", "equation": "O–H* + ZrCp(NMe₂)₃ → O–Zr(C₅H₅)(NMe₂)₂* + HNMe₂", "notation": "A star marks what is bound to the surface. Cp is cyclopentadienyl and NMe₂ is dimethylamido.", "molecules": ["ZrCp(NMe₂)₃, (cyclopentadienyl)tris(dimethylamido)zirconium", "HNMe₂, dimethylamine"], "structure_from": "r²SCAN+rVV10 in our DFT code relaxed it, after a search with a learned potential. In that functional the step's energy is -2.49 eV, where a negative one is downhill. That doesn't show that the step occurs, and the product may have lower forms.", "series": ["Core levels after a step on several surfaces: ZrCp(NMe₂)₃ binds at X–H and loses NMe₂ as HNMe₂, changing the surface", "Core levels after a step on hydroxylated monoclinic HfO₂(001), with 7.6 bridging OH per nm²: a precursor of Zr binds at O–H and loses NMe₂ as HNMe₂, changing the rest of the precursor", "Core levels after a step on hydroxylated monoclinic HfO₂(001), with 7.6 bridging OH per nm²: ZrCp(NMe₂)₃ loses one NMe₂ after another, the first as it arrives from the gas, changing the number of ligands already lost"], "slab": "The slab was cut from the bulk crystal, with 4 trilayers, of which the lowest is held. Water was split on it, at places that were sought with the learned potential PET-MAD and ranked in r²SCAN+rVV10. Its back has the same ending, which is held too. Here its cell has 72 O, 32 Hf, 32 H, Zr, 9 C and 2 N in all, on 1.06 nm², which makes 0.95 of the added species per nm².", "definition": "A binding energy is the energy that takes one electron out of that atom's core shell, with the other electrons relaxed and the nuclei held, as in the main line of an X-ray photoelectron spectrum (XPS). It counts from the clean face's vacuum level, with the substrate's own lines held where they are on the clean face, as spectra are aligned in practice. A measured spectrum counts from the sample's Fermi level, and so lies several eV lower, so it's the distances between the lines here, the substrate's included, that compare with one. A shift is this line less the other, so that a positive one is a higher binding energy. Its initial-state part is the change in the depth of the shell's Kohn–Sham level without a hole, and its final-state part is the rest, which is negative where the hole is better screened. Satellites, multiplets and vibrations are left out.", "method": "Plane-wave PAW DFT in VASP 6.6.1, in r²SCAN, HSE06 and PBEsol, all on that one structure, with a cutoff of 450 eV, real-space projectors, Gaussian smearing of 0.05 eV, the Γ point, and the Coulomb kernel cut off across the vacuum. The PAW files are O, Hf_sv_GW, H, Zr_sv, C and N_GW. Each energy is the difference of two self-consistent total energies, with and without the hole (ΔSCF). The hole is spherical and has no spin, and the rest of the core is frozen. The runs have no spin. The electron leaves the slab. Our own classical correction turns the thin slab, with a hole in every cell, into a thick solid with one hole. It treats the hole as a charge in a layered dielectric (after Komsa and Pasquarello, Phys. Rev. Lett. 110, 095505, 2013), whose permittivity is the slab's own answer to a field in r²SCAN. With a hole the bands' fillings are held, with few or no empty bands, so VASP's warnings of too few bands and of their order are expected. The energy is minimised until a step gains under 3 meV, or for at most 16 steps (twice, if those still gain over 30), in PBEsol from the ground state's orbitals, and then in each other functional from the last one's. That aims at the state which grows out of the ground state, though where the hole pulls an empty level down, electrons can drift into it. Charges are Bader's, from critic2, and count the hole's own. They're only a rough guide to a shift, since a hole makes its atom's basin swell, and the border between two atoms of one element moves easily. So a species' gain of Bader electrons overstates what the hole draws from the slab, most of all where its atom is bonded to the surface. A bond here is a distance within about 0.4 Å of the sum of two covalent radii.", "scale": "The calculation gives only differences, so each functional is made to match one measured line of each element, which no shift depends on: Zr 3d5/2 at 178.8 eV from the Fermi level in zirconium (as given by the X-Ray Data Booklet), with HSE06 made to match r²SCAN on ZrCl4 gas instead; N 1s at 405.52 eV in NH3 gas (as given by Jana and Herbert, 2023); C 1s at 290.84 eV in CH4 gas (as given by Wang and Chong, 2025); O 1s at 539.9 eV in H2O gas (as given by Ozaki et al., 2016); Hf 4f7/2 at 14.2 eV from the Fermi level in hafnium (as given by the X-Ray Data Booklet), with HSE06 made to match r²SCAN on HfCl4 gas instead. ", "known_errors": "Our lab check was on OH, water and small molecules on oxides, half of them on TiO₂. r²SCAN missed 14 measured shifts between two lines of one element in one sample by 0.30 eV on average, or 11% of their mean size (HSE06 by 0.31 eV and PBEsol by 0.29 eV), and by 1.1 at most, and had the right sign in 14 of the 14 of 0.2 eV or more. It missed 4 distances between lines of unlike elements by 0.34 eV on average, or 0.16% (HSE06 by 0.26 eV and PBEsol by 0.53 eV), and by 0.5 at most. That met our own marks. It had no case like this one, with such a species on this sort of substrate, so these values' errors may be larger. A transition metal's own line in a compound is less sure: r²SCAN missed 6 measured shifts of Ti, Cr, Fe and Co between gases by 0.45 eV on average, or 18% (HSE06 by 0.30 eV). The scale of Zr and Hf is set in a metallic crystal, and carries over to other materials less well. On such scales r²SCAN's binding energies of gases were off from measurements by -0.1 to +0.1 eV for Sn, -1.2 to -0.3 eV for Ti, -1.1 to -0.3 eV for Cr, +0.3 to +0.4 eV for Fe and +0.2 to +0.9 eV for Co (at most 0.3%), and no other element was tested. A distance between such a line and another element's has that error too, and shifts between like compounds should be surer. On the molecules by which we chose the PAW files, r²SCAN's shifts differed on average from those of all-electron PySCF, whose whole core relaxes, by 0.05 eV for Zr (2%; 4 molecules; 0.05 eV in the final-state part alone), 0.04 eV for N (1%; 8 molecules; 0.02 eV in the final-state part alone), 0.05 eV for C (1%; 10 molecules; 0.03 eV in the final-state part alone), 0.03 eV for O (2%; 8 molecules; 0.05 eV in the final-state part alone) and 0.04 eV for Hf (2%; 3 molecules; 0.25 eV in the final-state part alone). In tests on a few insulators and semiconductors, a line moved by 0.03 eV on average and 0.16 at most with the holes twice as far apart, at the same coverage (21 holes, in PBEsol); by 0.03 eV on average and 0.10 at most with a thicker slab (9 holes, in PBEsol); by 0.01 eV on average and 0.08 at most with a finer k-mesh (15 holes, in PBEsol); by 0.03 eV on average and 0.13 at most with a cutoff of 600 eV and exact projectors (9 holes, in r²SCAN). Between our thin slabs of one compound, the distance of the substrate's own lines from each other varies by up to about 0.4 eV (0.7 in SrTiO₃). No shift of a surface species from a free molecule was checked against measurements, and such a one also has the error of the face's vacuum level. The lines are for this coverage, and include the field of the species in the other cells. In three PBEsol tests outside metals, a quarter of the coverage moved a line by 0.14 to 0.37 eV, or 14 to 27% of the species' change to the vacuum level. A line also depends on its structure: bonds 0.02 Å shorter moved one molecule's Hf 4f by 0.22 eV.", "substrate": {"about": "Its own lines are of a hole on one atom near the clean slab's middle, which is only 5 Å under its outermost atoms, moved by their initial-state shifts to the mean of that element's atoms there.", "binding_energy_eV": {"Hf 4f7/2": {"r²SCAN": 21.39, "HSE06": 21.39, "PBEsol": 21.0}, "O 1s": {"r²SCAN": 535.3, "HSE06": 535.31, "PBEsol": 535.4}}, "standard_deviation_of_those_atoms'_levels_in_r²SCAN_eV": {"Hf": 0.03, "O": 0.16}, "electronic_permittivity_in_the_slab's_middle_in_r²SCAN": 4.3, "change_of_the_vacuum_level_from_the_clean_face's_in_r²SCAN_eV": -0.72}, "lines": [{"line": "Zr 3d5/2", "atom": "Zr1", "which_is": "Zr in C9H17N2Zr, bonded to H, 2 N and 6 C, and to 3 O of the surface", "atoms_like_it_with_itself": 1, "bond_lengths_ang": {"H": [2.27], "N": [2.3, 2.45], "C": [2.56, 2.57, 2.58, 2.58, 2.6, 2.67], "surface O": [2.11, 2.15, 2.2]}, "height_over_the_clean_face's_outermost_heavy_atom_ang": 1.2, "binding_energy_eV": {"r²SCAN": 186.48, "HSE06": 186.47, "PBEsol": 186.15}, "shifts": [{"from": "free ZrCp(NMe2)3's Zr bonded to 3 N and 5 C", "eV": {"r²SCAN": 1.02, "HSE06": 1.07, "PBEsol": 0.96}, "initial-state_part_in_r²SCAN_eV": 2.02, "final-state_part_in_r²SCAN_eV": -1.0}], "in_r²SCAN": {"bader_charge_without_and_with_the_hole_e": [2.4, 2.28], "species'_gain_of_bader_electrons_with_the_hole": 0.38, "correction_for_the_hole's_images_already_included_eV": 3.44}}, {"line": "N 1s", "atom": "N2", "which_is": "N in C9H17N2Zr, bonded to 2 C and Zr, and to Hf of the surface", "atoms_like_it_with_itself": 2, "bond_lengths_ang": {"C": [1.46, 1.47], "Zr": [2.45], "surface Hf": [2.41]}, "height_over_the_clean_face's_outermost_heavy_atom_ang": 1.3, "binding_energy_eV": {"r²SCAN": 402.72, "HSE06": 402.83, "PBEsol": 402.89}, "shifts": [{"from": "free ZrCp(NMe2)3's N bonded to 2 C and Zr (the mean of 3 such atoms, at 402.79 eV in r²SCAN, which lie from 402.59 to 402.92)", "eV": {"r²SCAN": -0.08, "HSE06": 0.03, "PBEsol": -0.1}, "initial-state_part_in_r²SCAN_eV": 1.0, "final-state_part_in_r²SCAN_eV": -1.08}], "in_r²SCAN": {"bader_charge_without_and_with_the_hole_e": [-1.23, -1.19], "species'_gain_of_bader_electrons_with_the_hole": 0.22, "range_of_the_like_atoms'_initial-state_shifts_from_this_one_eV": [0.0, 0.3], "correction_for_the_hole's_images_already_included_eV": 3.41}}, {"line": "C 1s", "atom": "C3", "which_is": "C in C9H17N2Zr, bonded to 3 H, N and Zr", "atoms_like_it_with_itself": 1, "bond_lengths_ang": {"H": [1.09, 1.09, 1.13], "N": [1.46], "Zr": [2.67]}, "height_over_the_clean_face's_outermost_heavy_atom_ang": 1.7, "binding_energy_eV": {"r²SCAN": 291.01, "HSE06": 291.1, "PBEsol": 290.93}, "shifts": [{"from": "free ZrCp(NMe2)3's C bonded to 3 H and N", "eV": {"r²SCAN": 0.2, "HSE06": 0.3, "PBEsol": 0.13}, "initial-state_part_in_r²SCAN_eV": 1.46, "final-state_part_in_r²SCAN_eV": -1.26}], "in_r²SCAN": {"bader_charge_without_and_with_the_hole_e": [0.32, -0.74], "species'_gain_of_bader_electrons_with_the_hole": 0.18, "correction_for_the_hole's_images_already_included_eV": 3.44}}, {"line": "C 1s", "atom": "C4", "which_is": "C in C9H17N2Zr, bonded to 3 H and N", "atoms_like_it_with_itself": 3, "bond_lengths_ang": {"H": [1.09, 1.09, 1.09], "N": [1.48]}, "height_over_the_clean_face's_outermost_heavy_atom_ang": 2.1, "binding_energy_eV": {"r²SCAN": 290.19, "HSE06": 290.26, "PBEsol": 290.15}, "shifts": [{"from": "free ZrCp(NMe2)3's C bonded to 3 H and N", "eV": {"r²SCAN": -0.62, "HSE06": -0.54, "PBEsol": -0.65}, "initial-state_part_in_r²SCAN_eV": 0.49, "final-state_part_in_r²SCAN_eV": -1.11}], "in_r²SCAN": {"bader_charge_without_and_with_the_hole_e": [0.38, -0.79], "species'_gain_of_bader_electrons_with_the_hole": 0.16, "range_of_the_like_atoms'_initial-state_shifts_from_this_one_eV": [0.0, 0.14], "correction_for_the_hole's_images_already_included_eV": 3.48}}, {"line": "C 1s", "atom": "C5", "which_is": "C in C9H17N2Zr, bonded to H, 2 C and Zr", "atoms_like_it_with_itself": 5, "bond_lengths_ang": {"H": [1.08], "C": [1.41, 1.41], "Zr": [2.58]}, "height_over_the_clean_face's_outermost_heavy_atom_ang": 2.8, "binding_energy_eV": {"r²SCAN": 289.79, "HSE06": 289.93, "PBEsol": 289.82}, "shifts": [{"from": "free ZrCp(NMe2)3's C bonded to H, 2 C and Zr", "eV": {"r²SCAN": -0.04, "HSE06": -0.02, "PBEsol": -0.08}, "initial-state_part_in_r²SCAN_eV": 0.91, "final-state_part_in_r²SCAN_eV": -0.95}], "in_r²SCAN": {"bader_charge_without_and_with_the_hole_e": [-0.08, -1.28], "species'_gain_of_bader_electrons_with_the_hole": 0.19, "range_of_the_like_atoms'_initial-state_shifts_from_this_one_eV": [-0.05, 0.06], "correction_for_the_hole's_images_already_included_eV": 3.57}}, {"line": "O 1s", "atom": "O6", "which_is": "surface O bonded to H and 2 Hf, and to Zr of the species", "atoms_like_it_with_itself": 1, "bond_lengths_ang": {"H": [0.96], "Hf": [2.18, 2.23], "species Zr": [2.2]}, "height_over_the_clean_face's_outermost_heavy_atom_ang": 0.0, "binding_energy_eV": {"r²SCAN": 537.23, "HSE06": 537.27, "PBEsol": 537.22}, "shifts": [{"from": "the substrate's own line", "eV": {"r²SCAN": 1.93, "HSE06": 1.96, "PBEsol": 1.82}, "initial-state_part_in_r²SCAN_eV": 1.08, "final-state_part_in_r²SCAN_eV": 0.85}], "in_r²SCAN": {"bader_charge_without_and_with_the_hole_e": [-1.33, -0.86], "correction_for_the_hole's_images_already_included_eV": 3.27}}, {"line": "Hf 4f7/2", "atom": "Hf7", "which_is": "surface Hf bonded to 6 O, and to N of the species", "atoms_like_it_with_itself": 2, "bond_lengths_ang": {"O": [2.0, 2.06, 2.15, 2.16, 2.18, 2.48], "species N": [2.47]}, "height_over_the_clean_face's_outermost_heavy_atom_ang": -1.0, "binding_energy_eV": {"r²SCAN": 21.47, "HSE06": 21.49, "PBEsol": 21.08}, "shifts": [{"from": "the substrate's own line", "eV": {"r²SCAN": 0.08, "HSE06": 0.1, "PBEsol": 0.08}, "initial-state_part_in_r²SCAN_eV": 0.02, "final-state_part_in_r²SCAN_eV": 0.06}], "in_r²SCAN": {"bader_charge_without_and_with_the_hole_e": [2.64, 2.77], "correction_for_the_hole's_images_already_included_eV": 3.19}}, {"line": "O 1s", "atom": "O8", "which_is": "surface O bonded to 2 Hf, and to Zr of the species", "atoms_like_it_with_itself": 2, "bond_lengths_ang": {"Hf": [2.08, 2.15], "species Zr": [2.15]}, "height_over_the_clean_face's_outermost_heavy_atom_ang": -0.5, "binding_energy_eV": {"r²SCAN": 534.91, "HSE06": 534.91, "PBEsol": 535.02}, "shifts": [{"from": "the substrate's own line", "eV": {"r²SCAN": -0.4, "HSE06": -0.4, "PBEsol": -0.39}, "initial-state_part_in_r²SCAN_eV": -0.3, "final-state_part_in_r²SCAN_eV": -0.1}], "in_r²SCAN": {"bader_charge_without_and_with_the_hole_e": [-1.31, -0.8], "range_of_the_like_atoms'_initial-state_shifts_from_this_one_eV": [0.0, 0.07], "correction_for_the_hole's_images_already_included_eV": 3.24}}], "agreement_of_the_functionals": {"shifts_whose_sign_they_agree_on": 5, "shifts_whose_sign_they_disagree_on": 0, "other_shifts_within_0.1_eV_of_zero_in_one_or_more": 3, "their_mean_span": "0.09 eV, or 17% of the shifts' mean size"}, "clean_face's_top_atoms'_binding_energies_in_r²SCAN_eV": ["O bonded to H and 2 Hf, 0.0 Å deep: 536.45", "Hf bonded to 6 O, 1.2 Å deep: 21.38", "Hf bonded to 7 O, 1.5 Å deep: 21.54", "O bonded to 2 Hf, 0.3 Å deep: 534.67", "O bonded to 3 Hf, 1.7 Å deep: 535.20", "O bonded to 4 Hf, 2.8 Å deep: 535.68", "O bonded to H and 2 Hf, 0.7 Å deep: 536.60"], "structure": {"about": "In Å, with z along the outward normal. The atoms with lines are numbered, and the rest of the species and the slab's nearest atoms follow.", "cell_ang": [[10.179, 0.0, 0.0], [0.0, 10.368, 0.0], [0.0, 0.0, 26.0]], "atoms": ["Zr1 0.00 0.00 0.00", "N2 2.36 0.65 0.13", "C3 -1.17 2.33 0.54", "C4 -3.12 1.05 0.95", "C5 0.79 -1.88 1.58", "O6 1.34 -1.26 -1.21", "Hf7 -2.77 0.43 -2.15", "O8 -1.07 -0.80 -1.69", "C -1.42 -1.36 1.67", "C -0.71 -0.39 2.42", "C 0.66 -0.72 2.37", "C -0.49 -2.27 1.15", "H -2.49 -1.39 1.52", "H -1.13 0.44 2.97", "H 1.46 -0.17 2.85", "H 1.72 -2.39 1.36", "H -0.70 -3.12 0.52", "N -1.96 1.20 0.05", "H -1.67 2.83 1.38", "H -0.18 2.03 1.00", "H -0.91 3.09 -0.20", "H -3.79 1.91 0.85", "H -2.82 0.97 2.00", "H -3.69 0.17 0.68", "C 2.56 1.96 0.75", "C 3.38 -0.21 0.72", "H 3.52 2.41 0.45", "H 2.59 1.88 1.85", "H 1.76 2.65 0.50", "H 4.38 0.19 0.53", "H 3.27 -0.28 1.82", "H 3.37 -1.22 0.32", "H 1.88 -1.93 -0.79", "H 2.15 3.41 -1.07", "O -4.41 1.39 -1.53", "O -1.68 1.98 -2.95", "Hf 0.07 -2.22 -2.69", "O 0.56 1.38 -1.50", "O -3.41 -0.98 -3.66", "O -3.77 -1.19 -1.10", "H 4.69 0.14 -1.66", "Hf 2.24 0.48 -2.27", "O 1.41 3.98 -1.30", "O -1.05 4.63 -1.86", "H -3.10 3.30 -0.84", "H -3.22 -1.89 -0.75", "O -3.96 1.54 -4.02", "O 1.64 -0.98 -3.69", "O 4.06 -0.55 -2.04", "O 0.82 -3.74 -1.50", "H -0.40 5.30 -1.53", "Hf 0.08 2.99 -2.73", "O -1.63 -3.29 -2.98", "O -3.68 3.96 -1.22", "O -0.69 -1.44 -4.54", "O -6.15 4.62 -1.86"]}, "run_times": ["the ground state of a slab in VASP, in PBEsol and then r²SCAN and then HSE06, with its answer to a field (148 atoms): 3,424 s on 16 vCPUs (AMD EPYC).", "a core hole of a slab in VASP, in PBEsol and then r²SCAN and then HSE06, 8 runs (148 atoms): 1,603 to 2,574 s each on 16 vCPUs (AMD EPYC, Intel Xeon)."]}